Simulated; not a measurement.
{"reaction": "[Ti(C₆H₅O₂)(OH)(H₂O)₄]²⁺ ⇌ [Ti(C₆H₄O₂)(OH)(H₂O)₄]⁺ + H⁺", "what": "Loss of a proton from Ti(IV) with 1 × catecholate, at a net charge of +2", "ligand": {"name": "catecholate", "as_a_neutral_molecule": "C₆H₆O₂", "SMILES_without_its_movable_protons,_and_with_its_donors_numbered": "[O-:1]c1ccccc1[O-:2]"}, "about": "An equilibrium in water at 25 °C and infinite dilution, of the sort that decides what wet etches, cleans and polishes dissolve and keep in solution. A complex here has one central atom, and is given in its lowest form found, with whatever number of bound waters that has. Ions and ligands are crossed to fill series, so many of these species would really precipitate, polymerise or react further, or form too slowly to be seen, and none of that is considered.", "series": ["Loss of a proton from M(IV) with 1 × catecholate, at a net charge of +2", "Loss of a proton from Ti(IV) with 1 × L, at a net charge of +2", "Loss of a proton from Ti(IV) with n × catecholate, at a net charge of +2", "Loss of a proton from Ti(IV) with 1 × catecholate, at a net charge of q"], "method": {"solvent": "There are two models of the water, both inside a continuum. The fuller one gives each solute 12 explicit outer waters, beyond any that are bound to its centre. The other has no outer waters. The continuum has no hydrogen bonds, and hydrates small or highly charged ions too weakly, so without outer waters a reaction that neutralises charge is often too favourable by many powers of ten.", "structures": "The learned potential OrbMol-v2, with a cheap continuum and corrections from DFT, searched the number of bound waters, the donors, the protons' places, the shape and the conformation. The lowest forms were then relaxed in B3LYP-D4 by PySCF, in C-PCM water with SMD's radii, with def2-SVP on H to F, def2-TZVP on heavier atoms (less the main groups' f functions), and diffuse functions on N, chalcogens and halogens. They were ranked by their free energy in ωB97M-V, the main method, less 8 kJ/mol for each bound water, which is our estimate of its gain from outer waters. The lowest was given outer waters, as were any close second and any likely form with one or two more bound waters, which may last only among outer ones. The lowest of those was then taken, by that method and the potential's vibrations, or by DFT's own where those were in doubt. It's used in every method. The model with no outer waters uses the form from which that cluster was begun, which needn't be its own lowest. Except under its clusters, a species is described below as it is with no outer waters.", "outer_waters": "The learned potential searched about 250 arrangements of the outer waters on that form, and B3LYP-D4 relaxed the whole of the likeliest cluster in which the solute keeps its protons and ligands. Its vibrations are from one-sided differences of DFT's forces, less the potential's estimate of their anharmonic error. A solute X has the chemical potential of X(H₂O)₁₂, less that of (H₂O)₁₂ at a twelfth of the liquid's concentration. One minimum so stands for the liquid's many arrangements. Bound waters may come off as it relaxes, which leaves more than 12 outer ones, and those further ones are subtracted at water's own chemical potential. The solute's conformation isn't searched again among the waters, so it may keep an inner hydrogen bond that they would really open. A free ligand, or an ion with only water's ligands, usually has the mean of two or three independent searches. Any CCSD(T) value with outer waters is ωB97M-V's, plus what CCSD(T) changes in the reaction without them, in which each proton is for this counted as H₃O⁺ less H₂O. There is none if a species has another form among the waters.", "free_energies": "All methods share the terms for nuclear motion: a rigid rotor with B3LYP-D4's unscaled harmonic vibrations, from differences of its forces, with Grimme's free-rotor entropy for modes under about 100 cm⁻¹. Small imaginary wavenumbers, which waters' nearly free turns often give, count as real. The terms include the spin's multiplicity and the symmetry number, which for a complex and its clusters is that of its donors on the nearest ideal polyhedron, halved if it's chiral and its ligand isn't. A linear complex has the whole molecule's, if that is larger. Other forms, conformers and orbital degeneracy aren't counted. Solutes are at 1 mol/L, and water is the pure liquid.", "stand_ins": "So it searched again, with a closed-shell element standing in for the centre, for the outer waters of [Ti(C₆H₅O₂)(OH)(H₂O)₄]²⁺, and for the outer waters of [Ti(C₆H₄O₂)(OH)(H₂O)₄]⁺. DFT relaxed both results with the real element, and the second was taken if it was clearly lower or a new form.", "energies": "Final energies are single points by PySCF, in the def2-TZVPD basis with density fitting, in SMD's continuum of water at 25 °C, with SMD18's radii for Br and I and at least 2 Å for each metal. Elements past Kr have def2's scalar-relativistic core potentials, and there is no other relativity, no spin–orbit coupling and no counterpoise correction. The second continuum is C-PCM, with 1.2 times the van der Waals radii (1.32 Å for H, and at least 2.4 Å for metals) and no surface tensions. The values in a vacuum are on the same structures. There most ions with two or more negative charges don't bind their last electrons, which only the basis holds in.", "water": "With outer waters, a water molecule's chemical potential is the step from (H₂O)₁₂ to (H₂O)₁₃, by the means of about 16 searches of each. Without them, it's that of one molecule in the continuum, at 55.34 mol/L.", "protons": "With outer waters, the proton's chemical potential is calculated, as the step from (H₂O)₁₂ to H⁺(H₂O)₁₂. Without them it isn't calculated: its hydration free energy is −1112.5 kJ/mol, which Tissandier and colleagues derived from measurements (as given by Kelly, Cramer and Truhlar, J. Phys. Chem. B 111, 408).", "properties": "Charges, spins and Wiberg's bond orders are of ωB97M-V's orbitals in SMD, in intrinsic atomic orbitals that are built on the free atoms' Hartree–Fock orbitals. The frontier levels are that calculation's too, where the lowest empty one is often a diffuse state, and the dipole is about the centre of mass.", "tests": "Of 464 species that were searched again with twice the starts, 13 came out over 14 kJ/mol lower with outer waters, which is 2.5 powers of ten in a constant, and 13 as much higher. The largest fall was 25 kJ/mol. Of 925 searches of outer waters on ions that had several, 1 ended over 25 kJ/mol above their middle one, or the lower of two. Such a stray is left out, but wouldn't be noticed in a complex with a ligand, which nearly always has only one. In 189 reactions with no outer waters, ωB97M-V/def2-QZVPPD was 2.9 kJ/mol from the main method on average (4.2% of their free energies' mean size). In 189 reactions with no outer waters, ωB97M-V by Psi4 was 0.9 kJ/mol from the main method on average (1.3% of their free energies' mean size).", "runs": "The runs below include those on rival forms, whose warnings needn't apply to the forms that are used."}, "results": [{"model": "with 12 outer waters", "equation": "[Ti(C₆H₅O₂)(OH)(H₂O)₄]²⁺ ⇌ [Ti(C₆H₄O₂)(OH)(H₂O)₄]⁺ + H⁺", "known_error": "Against 183 pKa values of complexes and oxoacids that were measured, or follow from measured constants, ωB97M-V's values with 12 outer waters were 1.6 powers of ten off on average (26% of their mean size), with a mean error of −0.3. The other methods' average misses were: PBE0-D3(BJ) 2.2, r²SCAN-D4 2.6, CCSD(T) 2.1 (on 81). Between like-charged cases that differ only in the ion or the ligand, the 1548 changes were off by 55% of their measured mean size, and 90% of the 1221 of a power of ten or more had the right sign. Within one oxidation state, the 563 changes were off by 80% of their measured mean size, and 85% of the 362 of a power of ten or more had the right sign. The check of ωB97M-V, whose marks were 2 powers of ten, 50% and 85%, was missed. For the 27 with this case's charges, the mean error was −0.4, with a standard deviation of 1.6. For the 3 with this ion, the mean error was −1.4. Too few have this ligand to give an error for those.", "scatter": "Independent searches of one solute's outer waters scatter by about 6 kJ/mol, which here is a standard deviation of about 1.4 in the value.", "pKa": {"ωB97M-V": 0.5, "PBE0-D3(BJ)": 1.9, "r²SCAN-D4": -1.2}, "agreement": "The 3 methods differ in sign, and span 3.1. They share the structures and the model of the water, whose errors aren't in that spread."}, {"model": "with no outer waters", "equation": "[Ti(C₆H₅O₂)(OH)(H₂O)₄]²⁺ ⇌ [Ti(C₆H₄O₂)(OH)(H₂O)₄]⁺ + H⁺", "known_error": "Against 184 pKa values of complexes and oxoacids that were measured, or follow from measured constants, ωB97M-V's values with no outer waters were 3.7 powers of ten off on average (61% of their mean size), with a mean error of −1.6. The other methods' average misses were: PBE0-D3(BJ) 3.7, r²SCAN-D4 3.6, LC-ωPBE-D3(BJ) 3.8, CCSD(T) 4.3 (on 98). Between like-charged cases that differ only in the ion or the ligand, the 1583 changes were off by 91% of their measured mean size, and 87% of the 1256 of a power of ten or more had the right sign. Within one oxidation state, the 564 changes were off by 118% of their measured mean size, and 85% of the 363 of a power of ten or more had the right sign. The check of ωB97M-V, whose marks were 2 powers of ten, 50% and 85%, was missed. For the 27 with this case's charges, the mean error was −3.1, with a standard deviation of 2.6. For the 3 with this ion, the mean error was −6.1. Too few have this ligand to give an error for those.", "pKa": {"ωB97M-V": -5.2, "PBE0-D3(BJ)": -2.1, "r²SCAN-D4": -4.9, "LC-ωPBE-D3(BJ)": -1.7}, "agreement": "The 4 methods agree in sign, and span 3.5, or 67% of ωB97M-V's value. They share the structures and the model of the water, whose errors aren't in that spread.", "in_another_continuum": {"ωB97M-V in C-PCM": -11.4}}], "free_energy's_parts_kJ_per_mol": {"ωB97M-V energy in a vacuum": 577.6, "ωB97M-V SMD solvation": 560.9, "the protons' cited hydration": -1112.5, "B3LYP-D4 nuclear motion, with spin and symmetry": -55.8, "total with no outer waters": -29.8, "ωB97M-V change to the model with outer waters": 32.5, "total with 12 outer waters": 2.7}, "species": [{"species": "[Ti(C₆H₅O₂)(OH)(H₂O)₄]²⁺", "spin": "singlet", "coordination_number": 6, "shape": "octahedral", "opposite_each_other": ["H₂O and H₂O", "H₂O and OH", "H₂O and phenolic O of C₆H₅O₂"], "bonds_to_the_centre": [{"donor": "phenolic O of C₆H₅O₂", "B3LYP-D4_lengths_Å": [1.776], "ωB97M-V_bond_orders": [1.12]}, {"donor": "OH", "B3LYP-D4_lengths_Å": [1.783], "ωB97M-V_bond_orders": [1.19]}, {"donor": "H₂O", "B3LYP-D4_lengths_Å": [2.079, 2.082, 2.119, 2.133], "ωB97M-V_bond_orders": [0.4, 0.41, 0.34, 0.33]}], "ωB97M-V_charges_e": {"Ti": 1.52, "C₆H₅O₂": -0.14, "H₂O, on average": 0.21, "OH": -0.23}, "the_ligands'_movable_protons_are_on": {"phenolic O": 1}, "most_positive_proton": {"on": "O", "ωB97M-V_charge_e": 0.456, "B3LYP-D4_bond_length_Å": 0.973}, "ωB97M-V_levels_eV": {"highest filled": -8.719, "lowest empty": -0.762}, "ωB97M-V_dipole_D": 21.22, "ωB97M-V_SMD_solvation_energy_kJ_per_mol": -901.9, "B3LYP-D4_zero_point_energy_kJ_per_mol": 563.9, "symmetry_number": 1, "searched": {"relaxations by the learned potential": 176, "constitutions ranked by DFT": 22, "forms that DFT began to relax": 9}, "other_forms": [{"form": "[TiO(C₆H₆O₂)(H₂O)₄]²⁺", "spin": "singlet", "shape": "octahedral", "donors": {"phenolic OH of C₆H₆O₂": 1, "O": 1, "H₂O": 4}, "the_ligands'_movable_protons_are_on": {"phenolic O": 1, "phenolic O, bound to the centre": 1}, "free_energy_above_it_with_no_outer_waters_kJ_per_mol": {"ωB97M-V": 10.8, "PBE0-D3(BJ)": 21.1, "r²SCAN-D4": 34.9, "LC-ωPBE-D3(BJ)": 2.5}}], "B3LYP-D4_harmonic_wavenumbers_cm⁻¹": "31 64 69 92 128 139 158 170 177 194 209 218 231 255 268 298 324 334 342 347 351 368 392 396 404 433 441 446 482 511 546 565 577 588 622 639 671 696 749 756 772 820 825 886 899 941 973 1014 1056 1113 1151 1173 1255 1297 1312 1374 1484 1524 1575 1597 1611 1638 1644 1650 3186 3194 3203 3211 3528 3569 3719 3729 3756 3757 3770 3790 3798 3805", "B3LYP-D4_atoms_Å": "Ti 0.000 0.000 0.000; O 1.707 -1.815 -2.410; C 2.289 -2.604 -1.452; C 3.140 -3.663 -1.770; C 3.711 -4.435 -0.754; C 3.436 -4.152 0.589; C 2.587 -3.094 0.915; C 2.007 -2.318 -0.097; O 1.186 -1.302 0.232; H 3.349 -3.874 -2.822; H 4.374 -5.262 -1.018; H 3.881 -4.754 1.383; H 2.353 -2.849 1.953; O -1.551 -0.849 1.093; O -0.881 -1.177 -1.545; O 0.358 1.129 1.334; O -1.373 1.429 -0.749; O 1.274 0.767 -1.457; H -2.056 -0.295 1.713; H 0.966 1.494 -2.025; H -0.110 1.926 1.635; H -1.625 -0.881 -2.096; H -1.622 1.455 -1.688; H 1.985 -2.087 -3.301; H -0.193 -1.543 -2.141; H 1.626 0.058 -2.041; H -2.180 -1.451 0.659; H -1.298 2.352 -0.451", "forms_compared_with_outer_waters": {"about": "Each is from its own search, and as DFT left it. Their free energies are by ωB97M-V and the learned potential's vibrations, and are unsure by about 10 kJ/mol. ", "forms": [{"form": "[Ti(C₆H₅O₂)(OH)(H₂O)₄]²⁺", "spin": "singlet", "shape": "octahedral", "donors": {"phenolic O of C₆H₅O₂": 1, "H₂O": 4, "OH": 1}, "the_ligands'_movable_protons_are_on": {"phenolic O": 1}, "free_energy_kJ_per_mol": 0}, {"form": "[TiO(C₆H₆O₂)(H₂O)₄]²⁺", "spin": "singlet", "shape": "octahedral", "donors": {"phenolic OH of C₆H₆O₂": 1, "O": 1, "H₂O": 4}, "the_ligands'_movable_protons_are_on": {"phenolic O": 1, "phenolic O, bound to the centre": 1}, "free_energy_kJ_per_mol": 25}]}, "its_clusters_with_outer_waters": [{"hydrogen_bonds_given_to_the_outer_waters": 8, "hydrogen_bonds_taken_from_them": 2, "ωB97M-V_charge_on_them_e": 0.69, "B3LYP-D4_bonds_to_the_centre_Å": {"phenolic O of C₆H₅O₂": [1.798], "OH": [1.767], "H₂O": [2.016, 2.089, 2.122, 2.229]}, "ωB97M-V_chemical_potential_less_that_with_no_outer_waters_kJ_per_mol": -39.7}], "the_first_cluster's_B3LYP-D4_atoms_Å": "Ti 0.000 0.000 0.000; O 2.067 -1.551 -2.352; C 1.958 -2.744 -1.703; C 2.530 -3.920 -2.198; C 2.384 -5.125 -1.504; C 1.665 -5.166 -0.305; C 1.094 -3.996 0.200; C 1.231 -2.783 -0.489; O 0.677 -1.666 0.018; H 3.089 -3.879 -3.135; H 2.837 -6.034 -1.907; H 1.549 -6.106 0.239; H 0.529 -3.998 1.134; O -1.932 -0.516 0.259; O -0.482 -0.463 -2.126; O 0.260 0.528 1.666; O -0.657 1.932 -0.579; O 1.821 0.667 -0.778; H -2.681 0.135 0.401; H 1.869 1.589 -1.151; H -0.016 1.335 2.204; H -0.919 0.227 -2.680; H 0.063 2.553 -0.883; H 2.625 -1.603 -3.183; H 0.313 -0.795 -2.588; H 2.163 0.024 -1.440; H -2.273 -1.239 -0.367; H -1.247 2.441 0.050; O -3.986 1.144 0.468; H -4.739 0.827 0.989; H -4.291 1.191 -0.477; O -4.994 -1.509 -2.478; H -4.887 -0.527 -2.450; H -5.144 -1.723 -3.412; O -2.597 -2.327 -1.475; H -3.462 -2.076 -1.891; H -1.911 -1.977 -2.073; O 3.459 -1.300 -4.573; H 2.965 -0.479 -4.796; H 3.255 -1.925 -5.285; O -0.567 2.593 3.055; H 0.092 3.300 3.140; H -1.243 2.939 2.425; O 1.468 3.196 -1.530; H 1.408 3.450 -2.497; H 1.930 3.916 -1.074; O 1.292 3.694 -4.144; H 1.545 2.795 -4.447; H 0.343 3.768 -4.388; O -4.514 1.178 -2.181; H -5.130 1.835 -2.539; H -3.624 1.390 -2.570; O -1.974 1.619 -3.009; H -1.593 1.950 -2.168; H -1.799 2.320 -3.678; O -2.336 3.178 1.059; H -3.083 2.541 0.926; H -2.663 4.051 0.795; O -1.436 3.650 -4.823; H -1.962 4.453 -4.675; H -1.570 3.434 -5.760; O 1.797 0.959 -4.610; H 1.578 0.785 -3.679; H 1.009 0.669 -5.097"}, {"species": "[Ti(C₆H₄O₂)(OH)(H₂O)₄]⁺", "spin": "singlet", "coordination_number": 7, "shape": "pentagonal bipyramidal", "opposite_each_other": ["H₂O and OH"], "bonds_to_the_centre": [{"donor": "phenolic O of C₆H₄O₂", "B3LYP-D4_lengths_Å": [1.926, 1.927], "ωB97M-V_bond_orders": [0.8, 0.79]}, {"donor": "OH", "B3LYP-D4_lengths_Å": [1.827], "ωB97M-V_bond_orders": [1.02]}, {"donor": "H₂O", "B3LYP-D4_lengths_Å": [2.173, 2.186, 2.213, 2.302], "ωB97M-V_bond_orders": [0.29, 0.32, 0.3, 0.25]}], "ωB97M-V_charges_e": {"Ti": 1.52, "C₆H₄O₂": -0.9, "H₂O, on average": 0.18, "OH": -0.33}, "most_positive_proton": {"on": "O", "ωB97M-V_charge_e": 0.442, "B3LYP-D4_bond_length_Å": 0.971}, "ωB97M-V_levels_eV": {"highest filled": -8.073, "lowest empty": -0.089}, "ωB97M-V_dipole_D": 17.31, "ωB97M-V_SMD_solvation_energy_kJ_per_mol": -341.0, "B3LYP-D4_zero_point_energy_kJ_per_mol": 527.1, "symmetry_number": 1, "searched": {"relaxations by the learned potential": 176, "constitutions ranked by DFT": 32, "forms that DFT began to relax": 9}, "other_forms": [{"form": "[Ti(C₆H₅O₂)(OH)₂(H₂O)₃]⁺", "spin": "singlet", "shape": "octahedral", "donors": {"phenolic O of C₆H₅O₂": 1, "H₂O": 3, "OH": 2}, "the_ligands'_movable_protons_are_on": {"phenolic O": 1}, "free_energy_above_it_with_no_outer_waters_kJ_per_mol": {"ωB97M-V": -10.3, "PBE0-D3(BJ)": -12.7, "r²SCAN-D4": -2.6, "LC-ωPBE-D3(BJ)": -14.7}}, {"form": "[Ti(C₆H₄O₂)(OH)(H₂O)₃]⁺", "spin": "singlet", "shape": "octahedral", "donors": {"phenolic O of C₆H₄O₂": 2, "H₂O": 3, "OH": 1}, "free_energy_above_it_with_no_outer_waters_kJ_per_mol": {"ωB97M-V": -10.4, "PBE0-D3(BJ)": -15.3, "r²SCAN-D4": -8.1, "LC-ωPBE-D3(BJ)": -17.1}}], "B3LYP-D4_harmonic_wavenumbers_cm⁻¹": "40i 48 95 108 129 138 155 166 175 192 207 209 223 228 244 256 282 290 312 319 329 336 363 369 411 446 454 461 521 550 574 575 584 589 612 615 646 655 674 715 761 767 850 877 889 955 1000 1028 1108 1145 1230 1287 1294 1382 1484 1497 1524 1560 1566 1581 1629 1636 3179 3189 3198 3202 3735 3738 3741 3744 3769 3820 3821 3821 3828", "B3LYP-D4_atoms_Å": "Ti 0.000 0.000 0.000; O 0.551 0.464 1.786; C -0.320 0.309 2.795; C -0.100 0.601 4.141; C -1.147 0.364 5.047; C -2.375 -0.153 4.611; C -2.594 -0.449 3.256; C -1.554 -0.212 2.358; O -1.571 -0.427 1.032; H 0.861 1.003 4.470; H -0.999 0.587 6.106; H -3.175 -0.329 5.334; H -3.547 -0.853 2.905; O 2.172 0.250 -0.011; O -0.410 1.678 -0.595; O 0.867 -0.140 -2.127; O -1.479 -0.976 -1.327; O 0.687 -2.059 0.104; H 2.512 0.799 0.715; H 2.545 0.585 -0.843; H -0.814 2.314 0.018; H 0.428 0.437 -2.774; H 0.868 -1.027 -2.524; H -1.607 -0.642 -2.229; H -2.352 -0.981 -0.899; H 1.625 -2.233 -0.076; H 0.182 -2.733 -0.381", "forms_compared_with_outer_waters": {"about": "Each is from its own search, and as DFT left it. Their free energies are by ωB97M-V and the learned potential's vibrations, and are unsure by about 10 kJ/mol. ", "forms": [{"form": "[Ti(C₆H₄O₂)(OH)(H₂O)₄]⁺", "spin": "singlet", "shape": "pentagonal bipyramidal", "donors": {"phenolic O of C₆H₄O₂": 2, "H₂O": 4, "OH": 1}, "free_energy_kJ_per_mol": 0}, {"form": "[Ti(C₆H₅O₂)(OH)₂(H₂O)₃]⁺", "spin": "singlet", "shape": "octahedral", "donors": {"phenolic O of C₆H₅O₂": 1, "H₂O": 3, "OH": 2}, "the_ligands'_movable_protons_are_on": {"phenolic O": 1}, "free_energy_kJ_per_mol": 9}]}, "its_clusters_with_outer_waters": [{"hydrogen_bonds_given_to_the_outer_waters": 8, "hydrogen_bonds_taken_from_them": 5, "ωB97M-V_charge_on_them_e": 0.35, "B3LYP-D4_bonds_to_the_centre_Å": {"phenolic O of C₆H₄O₂": [1.962, 1.972], "OH": [1.793], "H₂O": [2.122, 2.149, 2.26, 2.284]}, "ωB97M-V_chemical_potential_less_that_with_no_outer_waters_kJ_per_mol": -14.3}], "the_first_cluster's_B3LYP-D4_atoms_Å": "Ti 0.000 0.000 0.000; O 0.719 0.179 1.827; C -0.151 0.129 2.861; C 0.182 0.180 4.212; C -0.858 0.116 5.155; C -2.191 0.003 4.741; C -2.521 -0.050 3.376; C -1.488 0.013 2.440; O -1.620 -0.030 1.107; H 1.227 0.267 4.519; H -0.620 0.154 6.221; H -2.989 -0.045 5.487; H -3.558 -0.140 3.045; O 2.231 0.322 -0.150; O -0.152 1.700 -0.548; O 0.731 -0.523 -2.100; O -1.631 -0.745 -1.184; O 0.346 -2.073 0.298; H 2.625 0.796 0.619; H 2.482 0.836 -0.955; H 0.434 2.524 -0.530; H 1.352 0.173 -2.429; H 1.240 -1.366 -2.193; H -1.700 -0.574 -2.156; H -2.488 -0.561 -0.769; H 0.981 -2.381 0.967; H 0.198 -2.807 -0.366; O 3.708 -1.993 -0.253; H 4.656 -1.804 -0.335; H 3.259 -1.113 -0.279; O 2.275 -2.769 -2.438; H 2.927 -2.604 -1.713; H 2.783 -2.815 -3.262; O 1.127 3.552 -3.391; H 0.200 3.191 -3.398; H 1.227 4.090 -4.190; O 3.071 1.607 2.184; H 2.156 1.289 2.327; H 3.637 0.981 2.698; O 4.384 -0.335 3.641; H 5.282 -0.569 3.364; H 3.806 -1.037 3.259; O 2.576 1.399 -2.619; H 2.142 2.214 -2.977; H 3.307 1.184 -3.216; O 2.527 -1.956 2.318; H 3.058 -2.067 1.500; H 2.011 -1.136 2.166; O 3.784 3.528 0.363; H 4.340 3.088 -0.298; H 3.595 2.835 1.037; O -1.310 2.436 -2.984; H -1.018 2.147 -2.089; H -1.432 1.593 -3.465; O -1.392 -0.251 -3.840; H -0.472 -0.478 -3.591; H -1.657 -0.877 -4.530; O 1.250 3.900 -0.632; H 2.179 3.781 -0.314; H 1.312 3.974 -1.608; O 0.020 -3.953 -1.531; H 0.135 -4.855 -1.196; H 0.866 -3.728 -1.984"}], "run_times": ["a search by a learned potential (OrbMol-v2, with a cheap continuum), with single points and forces by B3LYP-D4 in C-PCM water in PySCF, 2 runs (30 to 34 atoms): 1,428 to 1,653 s each on 8 vCPUs (AMD EPYC, Intel Xeon).", "relaxation of the likeliest forms by B3LYP-D4 in C-PCM water, in PySCF (31 atoms): 870 s on 16 vCPUs (AMD EPYC).", "a search by a learned potential (OrbMol-v2, with a cheap continuum), with single points by B3LYP-D4 in C-PCM water in PySCF (3 atoms): 18 s on 8 vCPUs (AMD EPYC).", "relaxation of the likeliest forms by B3LYP-D4 in C-PCM water, in PySCF (3 atoms): 17 s on 4 vCPUs (AMD EPYC).", "vibrations by B3LYP-D4 in C-PCM water, in PySCF (3 atoms): 5 s on 4 vCPUs (AMD EPYC).", "def2-TZVPD single points in PySCF, in four functionals in SMD water, and in ωB97M-V also in C-PCM and a vacuum, 3 runs (3 to 24 atoms): 11 to 1,413 s each on 4 vCPUs (AMD EPYC).", "def2-TZVPD single points in PySCF, in four functionals in SMD water, and in ωB97M-V also in C-PCM and a vacuum, 6 runs (27 to 28 atoms): 855 to 1,030 s each on 8 vCPUs (AMD EPYC, Intel Xeon).", "vibrations by B3LYP-D4 in C-PCM water, in PySCF, 6 runs (24 to 28 atoms): 997 to 1,342 s each on 16 vCPUs (AMD EPYC, Intel Xeon).", "relaxation of the likeliest forms by B3LYP-D4 in C-PCM water, in PySCF, 2 runs (27 to 28 atoms): 312 to 868 s each on 8 vCPUs (AMD EPYC).", "a search for forms with more bound waters by a learned potential (OrbMol-v2, with a cheap continuum), with single points by B3LYP-D4 in C-PCM water in PySCF, 2 runs (30 to 31 atoms): 119 to 198 s each on 8 vCPUs (AMD EPYC).", "a search of outer waters by a learned potential (OrbMol-v2, with a cheap continuum), 4 runs (63 to 64 atoms): 1,085 to 1,748 s each on 32 vCPUs (AMD EPYC, Intel Xeon).", "relaxation with outer waters by B3LYP-D4 in C-PCM water, in PySCF, 8 runs (63 to 64 atoms): 656 to 1,706 s each on 32 vCPUs (AMD EPYC, Intel Xeon).", "a search of outer waters by a learned potential (OrbMol-v2, with a cheap continuum), with a closed-shell stand-in for the centre, 4 runs (63 to 64 atoms): 1,920 to 2,539 s each on 32 vCPUs (AMD EPYC).", "def2-TZVPD single points in PySCF, in three functionals in SMD water, 4 runs (63 to 64 atoms): 1,444 to 2,114 s each on 32 vCPUs (AMD EPYC, Intel Xeon).", "vibrations with outer waters by B3LYP-D4 in C-PCM water, in PySCF, 8 runs (63 to 64 atoms): 2,594 to 3,840 s each on 32 vCPUs (AMD EPYC, Intel Xeon)."]}